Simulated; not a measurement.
{"formula": "CmFe2AsN", "space_group": "Cmcm", "property": "Bader charges", "method": {"name": "r²SCAN, with Bader's analysis of the density", "program": "our DFT code", "known_error": "In our tests on over 100 crystals, our DFT code's and VASP's mean charges of an element differed by 0.01 e in the median, and by about 0.3 e at most, in perchlorates, where our DFT code's match a calculation with all the electrons."}, "notes": ["A Bader charge is not an oxidation state: in a salt it's usually smaller, and in an alloy it also counts how the atoms share the space.", "Our own script averages the atoms' charges, and gives any maximum of the density on a bond between two like atoms of a non-metal or metalloid to those atoms.", "Electrons between the atoms, as in an electride, count as an atom's unless the density has a maximum there.", "The values leave out spin–orbit coupling.", "The remaining notes are on the crystal's structure and ground state.", "Nearly all the compounds of Cm from which the hull is built are copies of like elements' compounds, so a missing competing phase is likelier than usual.", "A non-collinear magnetic order, of which none was calculated, may be lower.", "r²SCAN can give a metal moments that are too large, or that the real one lacks, and can choose the wrong order."], "caution": "The crystal's structure or ground state is in some doubt; see the notes after the results.", "values": {"mean_charges_e": {"Cm": 1.66, "Fe": 0.52, "As": -1.07, "N": -1.63}, "mean_basin_volumes_Å3": {"Cm": 17.9, "Fe": 11.6, "As": 19.0, "N": 12.4}}, "structure": {"cell": {"a": 3.561, "b": 11.207, "c": 7.261}, "sites": [["Cm", "4c", 0, 0.465, 0.25], ["Fe", "8f", 0, 0.1692, 0.0481], ["As", "4c", 0, 0.7354, 0.25], ["N", "4a", 0, 0, 0]], "relaxed_in": "r²SCAN", "starting_structure": "a calculated one, made by putting other elements into a structure from the Materials Project or the Crystallography Open Database, with its cell estimated from like compounds, by learned potentials and a fit to DFT's volumes"}, "ground_state": {"method": "r²SCAN", "program": "our DFT code", "energy_above_hull_meV_per_atom": 0, "magnetic_order": "ferrimagnetic", "kind_of_order_is_decided_in_this_method": false}, "notes_on_the_results": {"notes": ["The remaining notes are on the crystal's structure and ground state.", "The magnetic order is undecided, since the lowest states are too close to rank with confidence."]}, "run_times": {"this_property": ["Our DFT code, r²SCAN single point with Bader charges (10 atoms, 600 k-points, spin-polarised): 1.9 min on 16 vCPUs (Intel Xeon)."]}}